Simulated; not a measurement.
{"what": "The passage of one Mn atom through hexagonal bilayer SiO₂ with no defect.", "series": ["Metals through hexagonal bilayer SiO₂ with no defect (the metal changes)", "Mn through openings in hexagonal bilayer SiO₂ (the opening changes)", "Mn through sheets with no defect (the sheet changes)"], "method": "Plane-wave PAW DFT in our DFT code, with a smooth cutoff about 540 eV, Gaussian smearing of 0.01 eV, a dipole correction and a search for lower electronic states at each minimum and top. Structures, and every value that names no other method, are from r²SCAN+rVV10 on Γ alone, at its own lattice constant. The values of HSE06+rVV10, rev-vdW-DF2, RPBE are single points at those structures, and not their own minima or saddles. HSE06's rVV10 has our DFT code's own fitted damping. RPBE has no dispersion. The periodic cell is neutral, with one guest, and the sheet free-standing, with no substrate, metal film or field. Energies are static, with no zero-point or thermal terms, and with collinear spin and no spin–orbit coupling.", "search": "The learned potential PET-MAD-S 1.6 proposed the structures: it dropped the atom on up to ten spots of each face (or of one, where they're alike) and put it at 16 random places in the sheet, all within 3.2 Å of the cell's middle, and relaxed 5 ways through, of which 1 had its minima relaxed in DFT. The minima and tops given here were then relaxed in r²SCAN+rVV10, with every atom free and the cell fixed, the tops by a climbing elastic band. The atom was also dropped on any of the usual sites that those lacked in r²SCAN+rVV10 itself. The path is the lowest over all those hops, which may be joined through copies by symmetry. Hops that looked far lower than the highest weren't climbed. No path was tried on which the atom stays behind in place of one of the sheet's, so a lower route may exist.", "lab_check": "The barriers are unchecked, as we found no measured one for a metal's passage through a known opening. Against related measurements, mostly on supported sheets or bulk crystals, r²SCAN+rVV10 missed two of our marks. Taking a top under the free atom's energy plus 0.3 eV as passable, it gave 4 of 5 reported outcomes (3 of them inferred with DFT's help), but not the only one that was blocked, Au at bilayer silica. For K on graphene it gave a binding 46% (0.46 eV) stronger, and a height just over 7% lower, than those on graphite, against marks of 25% and 7%. It met our marks on 6 bond lengths in graphene's holes (1.2% off on average; 4 are EXAFS fits of N-doped carbon powders) and on adatoms' sites and magnetism (5 of 6 right, but not Co's site).", "known_errors": "The search can miss a lower path or minimum. A second one, with other random starts and twice the effort, moved 5 of 58 random cases' barriers by over 0.1 eV: one down by 0.4 eV (53%), and four up by 8 to 14%. Another learned potential led DFT to a barrier over 0.1 eV lower in 2 of 27 (by 4 to 5%), and to such a deeper minimum in 1 of 28 (by 7% of its binding). Cells about twice as large moved 10 barriers by 0.05 eV on average (1.5% of their mean, but 45% of the smallest), and their binding energies by up to 7%, though the cases that depend most on the k-mesh weren't among them. In 4 cases VASP, on the same structures, differed by up to 0.02 eV in the barrier (at most 8%) and up to 0.13 eV in the binding energy (29% of that one).", "definitions": "A minimum counts if the guest has pulled none of the sheet's atoms from its place, or else only where no other was found. A landing is the lowest such one that an atom dropped from that side relaxed into, which can lie within the sheet, or at which the proposed paths stopped at over 2.6 Å from the middle on that side, if the way from there has the same top. A barrier is the path's top over that landing, so it leaves out the energy to get away again afterwards. The binding energy is the free atom's and the empty sheet's, less that of the deepest minimum that counts, which needn't lie on the path. A height is over the sheet's middle plane, as that lies about the atom. The solid metal is Mn started in its antiferromagnetic γ form, which in r²SCAN+rVV10 slides to bcc.", "empty_sheet": {"cell": "Si28O56", "unstrained_lattice_constant_A": 5.262, "faces_are_alike": true, "widest_straight_channel_radius_to_the_nuclei_A": 2.62, "cell_moment_muB": {"r²SCAN+rVV10": 0.0, "HSE06+rVV10": 0.0, "rev-vdW-DF2": 0.0, "RPBE": 0.0}, "highest_filled_and_lowest_empty_level_from_the_upper_vacuum_eV": {"r²SCAN+rVV10": [-8.43, -2.34], "HSE06+rVV10": [-9.31, -2.25]}}, "free_atom_moment_muB": {"r²SCAN+rVV10": 5.0, "HSE06+rVV10": 5.0, "rev-vdW-DF2": 5.0, "RPBE": 5.0}, "energies": {"barrier_from_above_eV": {"r²SCAN+rVV10": 0.92, "HSE06+rVV10": 1.2, "rev-vdW-DF2": 1.0, "RPBE": 1.61}, "binding_energy_eV": {"r²SCAN+rVV10": 0.13, "HSE06+rVV10": 0.14, "rev-vdW-DF2": 0.13, "RPBE": -0.06}, "top_over_the_free_atom_eV": {"r²SCAN+rVV10": 0.79, "HSE06+rVV10": 1.05, "rev-vdW-DF2": 0.87, "RPBE": 1.67}, "deepest_minimum_over_the_solid_metal_eV": {"r²SCAN+rVV10": 3.32}, "top_over_the_solid_metal_eV": {"r²SCAN+rVV10": 4.24}}, "agreement": {"barrier_from_above": "The 4 functionals span 0.69 eV (75% of r²SCAN+rVV10's value), and agree on the sign.", "binding_energy": "The 4 functionals span 0.20 eV (154% of r²SCAN+rVV10's value), and differ in sign.", "top_over_the_free_atom": "The 4 functionals span 0.88 eV (111% of r²SCAN+rVV10's value), and agree on the sign."}, "rates": {"about": "log₁₀ of the passages a second of an atom at the upper landing, by Arrhenius's law with an assumed, and not calculated, attempt frequency of 10¹³ per second. It leaves out getting away on the far side, and the atom's leaving by easier ways.", "at_100_C": {"r²SCAN+rVV10": 0.6, "HSE06+rVV10": -3.2, "rev-vdW-DF2": -0.5, "RPBE": -8.7, "spread_in_decades": 9.3}, "at_400_C": {"r²SCAN+rVV10": 6.1, "HSE06+rVV10": 4.0, "rev-vdW-DF2": 5.5, "RPBE": 0.9, "spread_in_decades": 5.2}}, "landing_from_above": {"height_A": 5.13, "nearest_neighbours_A": {"O": [3.94, 3.95, 3.95, 4.0, 4.01, 4.01], "Si": [4.64]}, "guest_hirshfeld_moment_muB": 5.03, "guest_bader_charge_e": 0.06, "largest_move_of_a_sheet_atom_A": 0.04, "cell_moment_muB": {"r²SCAN+rVV10": 5.0, "HSE06+rVV10": 5.0, "rev-vdW-DF2": 5.0, "RPBE": 5.0}, "highest_filled_and_lowest_empty_level_from_the_upper_vacuum_eV": {"r²SCAN+rVV10": [-4.51, -2.69], "HSE06+rVV10": [-4.67, -2.29]}}, "top_of_the_path": {"height_A": -1.45, "nearest_neighbours_A": {"O": [2.72, 2.72, 2.72, 2.74, 2.74, 2.74], "Si": [3.07, 3.07, 3.08, 3.08, 3.08, 3.08]}, "guest_hirshfeld_moment_muB": 4.67, "guest_bader_charge_e": 0.32, "largest_move_of_a_sheet_atom_A": 0.09, "cell_moment_muB": {"r²SCAN+rVV10": 5.0, "HSE06+rVV10": 5.0, "rev-vdW-DF2": 5.0, "RPBE": 5.0}, "highest_filled_and_lowest_empty_level_from_the_upper_vacuum_eV": {"r²SCAN+rVV10": [-3.71, -2.57], "HSE06+rVV10": [-4.14, -2.14]}, "energy_of_bending_the_sheet_alone_eV": 0.17}, "path": {"about": "From above to below, in r²SCAN+rVV10. Energies count from the landing from above, and the images' include the smearing's entropy.", "steps": [{"minimum_eV": 0.0, "height_A": 5.13, "nearest_neighbours_A": {"O": [3.94, 3.95, 3.95, 4.0, 4.01, 4.01], "Si": [4.64]}}, {"hop": "climbed", "top_eV": 0.92, "images_height_A": [5.13, 4.73, 4.15, 3.42, 2.7, 2.08, 1.45, 0.66, 0.0], "images_eV": [0.0, 0.02, 0.14, 0.35, 0.55, 0.84, 0.92, 0.72, 0.54], "images_cell_moment_muB": [5.0, 5.0, 5.0, 5.0, 5.0, 5.0, 5.0, 5.0, 5.0]}, {"minimum_eV": 0.54, "height_A": 0.0, "nearest_neighbours_A": {"O": [3.06, 3.06, 3.06, 3.06, 3.06, 3.06], "Si": [3.45, 3.45, 3.45, 3.45, 3.45, 3.45]}}, {"hop": "climbed", "top_eV": 0.92, "images_height_A": [0.0, -0.38, -1.19, -1.45, -2.14, -3.0, -3.63, -4.45, -5.13], "images_eV": [0.54, 0.61, 0.9, 0.92, 0.83, 0.43, 0.32, 0.06, 0.0], "images_cell_moment_muB": [5.0, 5.0, 5.0, 5.0, 5.0, 5.0, 5.0, 5.0, 5.0]}, {"minimum_eV": 0.0, "height_A": -5.13, "nearest_neighbours_A": {"O": [3.94, 3.95, 3.95, 4.0, 4.01, 4.01], "Si": [4.64]}}]}, "structures": {"about": "Cartesian positions in Å, from r²SCAN+rVV10, of the guest and of 24 of the sheet's atoms about its way.", "cell": [[13.155, 4.557, 0.0], [-10.524, 9.114, 0.0], [0.0, 0.0, 18.0]], "empty": ["O 1.32 2.29 2.15", "O 1.31 2.26 -2.15", "O 2.62 0.00 2.15", "O 2.65 0.00 -2.15", "O -1.31 2.27 2.15", "O -1.32 2.29 -2.15", "Si -2.63 -1.52 1.61", "O -2.63 -1.52 0.00", "Si -2.63 -1.52 -1.61", "Si 0.00 -3.04 1.61", "O 0.00 -3.04 0.00", "Si 0.00 -3.04 -1.61", "O -1.31 -2.27 2.15", "O -1.32 -2.29 -2.15", "Si -2.63 1.52 1.61", "O -2.63 1.52 0.00", "Si -2.63 1.52 -1.61", "O -2.64 0.00 2.15", "O -2.62 0.00 -2.15", "Si 2.63 -1.52 1.61", "O 2.63 -1.52 0.00", "Si 2.63 -1.52 -1.61", "O 1.32 -2.29 2.15", "O 1.31 -2.26 -2.15"], "landing_from_above": ["Mn 0.00 -0.01 5.13", "O 1.34 2.32 2.15", "O 1.30 2.24 -2.15", "O 2.59 0.00 2.15", "O 2.67 0.00 -2.15", "O -1.29 2.24 2.15", "O -1.34 2.31 -2.15", "Si -2.63 -1.52 1.61", "O -2.63 -1.52 0.00", "Si -2.63 -1.52 -1.61", "Si 0.00 -3.04 1.61", "O 0.00 -3.04 0.00", "Si 0.00 -3.04 -1.61", "O -1.29 -2.24 2.15", "O -1.34 -2.31 -2.15", "Si -2.63 1.52 1.61", "O -2.63 1.52 0.00", "Si -2.63 1.52 -1.61", "O -2.67 0.00 2.15", "O -2.59 0.00 -2.15", "Si 2.63 -1.52 1.61", "O 2.63 -1.52 0.00", "Si 2.63 -1.52 -1.61", "O 1.34 -2.32 2.15", "O 1.30 -2.24 -2.15"], "top_of_the_path": ["Mn 0.00 -0.01 -1.44", "O 1.32 2.29 2.13", "O 1.32 2.29 -2.13", "O 2.64 0.00 2.13", "O 2.64 0.00 -2.13", "O -1.32 2.29 2.13", "O -1.33 2.29 -2.13", "Si -2.64 -1.53 1.61", "O -2.71 -1.57 0.00", "Si -2.66 -1.54 -1.60", "Si 0.00 -3.05 1.61", "O 0.00 -3.13 0.00", "Si 0.01 -3.07 -1.60", "O -1.32 -2.29 2.13", "O -1.32 -2.29 -2.13", "Si -2.64 1.52 1.61", "O -2.71 1.56 0.00", "Si -2.66 1.53 -1.60", "O -2.64 0.00 2.13", "O -2.63 0.00 -2.13", "Si 2.64 -1.52 1.61", "O 2.71 -1.56 0.00", "Si 2.66 -1.53 -1.60", "O 1.32 -2.29 2.13", "O 1.32 -2.28 -2.13"]}, "run_times": ["relaxation with r²SCAN+rVV10 in our DFT code (12 atoms): 12 s on 8 vCPUs (AMD EPYC).", "starting structures, relaxed by the learned potential PET-MAD-S 1.6 (84 atoms): 62 s on 4 vCPUs (AMD EPYC).", "r²SCAN+rVV10 relaxations in our DFT code, with searches for lower electronic states, 9 runs (84 to 85 atoms): 29 to 749 s each on 16 vCPUs (AMD EPYC, Intel Xeon).", "a search for resting places and paths, by the learned potential PET-MAD-S 1.6 (85 atoms): 693 s on 8 vCPUs (AMD EPYC).", "r²SCAN+rVV10 climbing elastic band in our DFT code, with a search for lower electronic states at its top, 2 runs (85 atoms): 1,213 to 2,228 s each on 16 vCPUs (AMD EPYC, Intel Xeon).", "single points in our DFT code, with searches for lower electronic states, by r²SCAN+rVV10, rev-vdW-DF2, RPBE, 4 runs (1 to 85 atoms): 60 to 266 s each on 16 vCPUs (AMD EPYC).", "HSE06+rVV10 single point in our DFT code, started from r²SCAN+rVV10's, with searches for lower electronic states, 4 runs (1 to 85 atoms): 18 to 32 s each on one H200.", "single points in our DFT code, with searches for lower electronic states, by r²SCAN+rVV10 (84 atoms): 59 s on 16 vCPUs (AMD EPYC).", "r²SCAN+rVV10 relaxation of the solid metal in our DFT code (2 atoms): 43 s on 8 vCPUs (AMD EPYC)."]}